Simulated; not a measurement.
{"formula": "RbPbLaCl6", "space_group": "P-31c", "property": "electric field gradients and quadrupole couplings", "method": {"name": "r²SCAN+rVV10", "program": "dft", "known_error": "In our tests on 74 crystals, 83 quadrupole couplings of various elements lay typically 10% from the measured ones, and within 25% four times in five, though small ones can be far off."}, "notes": ["The gradients are for atoms at rest. Vzz is the tensor's principal value of largest size. A coupling is the size of eQVzz/h, for the isotope's tabulated quadrupole moment Q (Stone, IAEA, INDC(NDS)-0833, 2021).", "Spin–orbit coupling is left out, which can move the gradients at and beside Pb. In our tests it moved some heavy elements' by next to nothing, and Bi's in Bi₂Se₃ by over half.", "We haven't compared a gradient at Pb with measurement, so the known error doesn't cover it.", "The remaining notes are on the crystal's structure and ground state.", "Without spin–orbit coupling, the gap in r²SCAN+rVV10 of a halide of Tl or Pb is typically about 10% too narrow.", "With spin–orbit coupling a gap in r²SCAN+rVV10 is usually too narrow, so it needn't be nearer the real one than the gap without."], "caution": "Some of these results are doubtful; see the notes after them.", "values": {"sites": {"Rb": {"Vzz_1e21_V_per_m2": 1.31, "asymmetry": 0.0, "isotope": "87Rb", "quadrupole_coupling_size_MHz": 4.23, "highest_NQR_line_MHz": 2.12}, "Pb": {"Vzz_1e21_V_per_m2": 3.96, "asymmetry": 0.0}, "La": {"Vzz_1e21_V_per_m2": 2.97, "asymmetry": 0.0, "isotope": "139La", "quadrupole_coupling_size_MHz": 14.8, "highest_NQR_line_MHz": 3.17}, "Cl": {"Vzz_1e21_V_per_m2": 3.71, "asymmetry": 0.98, "isotope": "35Cl", "quadrupole_coupling_size_MHz": 7.34, "highest_NQR_line_MHz": 4.21}}}, "structure": {"cell": {"a": 7.501, "c": 13.012}, "sites": [["Rb", "2b", 0, 0, 0], ["Pb", "2c", "1/3", "2/3", 0.25], ["La", "2d", "2/3", "1/3", 0.25], ["Cl", "12i", 0.0092, 0.3741, 0.6303]], "relaxed_in": "r²SCAN+rVV10", "starting_structure": "a calculated one from the Alexandria database"}, "ground_state": {"method": "r²SCAN+rVV10", "program": "dft", "energy_above_hull_meV_per_atom": 94, "magnetic_order": "none"}, "notes_on_the_results": {"notes": ["By Löwdin's projections, Cl's p orbital along the axis of Vzz holds 1.78 electrons, and the two across it 1.87 each on average. These counts move charge from anions to cations, so they compare only between sites with like neighbours, and to about 0.03 electron. In our tests an imbalance of under 0.2 electron followed the gradient poorly.", "Where the asymmetry is near 1, Vzz's sign and axis say little."]}, "run_times": {"this_property": ["r²SCAN+rVV10 single point with electric field gradients (18 atoms, 75 k-points): 16 s on 16 vCPUs (Intel Xeon).", "r²SCAN+rVV10 single point (18 atoms, 75 k-points): 12 s on 16 vCPUs (AMD EPYC).", "Together these used 7.5 vCPU-minutes."]}}